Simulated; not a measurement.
{"material": "Al₀.₂₅Ga₀.₇₅N/Al₀.₆₈₇₅Ga₀.₃₁₂₅N on GaN(0001)", "family": "junctions of wurtzite nitrides and oxides", "design": {"substrate": "GaN", "face": "0001", "first": "Al0.25Ga0.75N", "second": "Al0.6875Ga0.3125N"}, "junction": "Al₀.₂₅Ga₀.₇₅N/Al₀.₆₈₇₅Ga₀.₃₁₂₅N on GaN(0001)", "substrate": "GaN", "face": "0001", "method": "VASP. Each layer is strained to the substrate's lattice and relaxed in r²SCAN+rVV10. Its band edges are HSE06's, plus the shift that spin–orbit coupling gives the valence edge in r²SCAN. A superlattice of the two, relaxed in r²SCAN, lines them up. An alloy's conduction edge is the centre of its lowest unfolded valley.", "check_against_measurements": {"summary": "Against ten measured wurtzite junctions, all with GaN or ZnO as one side, changes in the barrier for holes were worse than predicting none. That comes from ScAlN on GaN, which missed a second-hand value (Jin et al., 2020, as quoted by Lonergan et al., 2026) by 0.79 eV. Our DFT code gives the same barrier within 0.01, and the cause is unchecked. Scandium was left out of these rules after that was seen. The other nine missed by 0.07 on average, where their measured barriers average only 0.11 and none is over 0.25, so they miss the bar too. Of four barriers for electrons, two came out at about half the measured value, and one at over twice it. Larger barriers are unchecked, and the gaps weren't scored.", "properties": {"barrier for electrons": {"bar": "missed, with only four measured junctions against the six needed, which were 0.18 eV off on barriers that average 0.33", "least_change_taken_as_resolved": "0.35 eV"}, "barrier for holes": {"bar": "missed, with an error in a change of 0.25 eV, or 0.09 without one junction with scandium, where predicting no change has 0.17 and the bar is half of that", "least_change_taken_as_resolved": "0.35 eV"}}, "failed": {"barrier for holes, counting one junction with scandium, which was then left out of the family": "an error in a change of 0.25 eV, against a bar of 0.09 and 0.17 for predicting no change"}}, "limits": "The atoms are at rest and the interfaces abrupt. Each layer is taken as coherent and uniform, whether or not it could be grown so. This method's gaps are mostly too small, by up to about 0.3 eV in cubic III–V compounds, 0.5 in cubic II–VI ones and 0.9 in ZnO, so it can close a narrow gap that is really open. On this polar face the layers' polarisation gives them fields. The barriers are the steps at the interfaces, without those. An alloy's small cell can split its top valence bands without any strain, which lifts its valence edge. The small cell also mixes the valleys, so the conduction edge can lie 0.3 eV above the cell's lowest level, and is then uncertain by about 0.1. The line-up is the mean over two cuts of the alloy's cell, of which the first is shown.", "definition": "A barrier is the step in energy that a carrier meets in passing from the first layer into the second, as the mean of the superlattice's two interfaces. For electrons it is the second layer's conduction edge less the first's, and for holes the first layer's valence edge less the second's.", "barriers_eV": {"HSE06": {"electrons": 0.545, "holes": 0.22}, "HSE06 with spin–orbit coupling": {"electrons": 0.545, "holes": 0.22}}, "alignment_as_calculated": "of type I, with both carriers in the first layer, though its smaller barrier is near enough to zero for the method's error to change the type", "fields_along_0001_in_the_superlattices_layers_MV_per_cm": [-2.7, 2.3], "first_layer": {"material": "Al0.25Ga0.75N", "cell": "one special quasirandom structure of 32 atoms", "unstrained_a_by_Vegards_law_A": 3.162, "mean_strain_in_plane_percent": 0.63, "strain_along_growth_axis_percent": -0.18, "mean_tensile_stress_in_plane_GPa": 3.1, "mean_bond_lengths_A": {"Al–N": 1.901, "Ga–N": 1.952}, "band_gap_eV": {"HSE06": 3.684, "HSE06 with spin–orbit coupling": 3.683}, "HSE06_valleys_above_conduction_edge_eV": {"Γ": [0.0], "U": [1.89, 1.89, 1.88], "K": [2.65], "M": [2.69, 2.66, 2.66]}, "r2SCAN_splitting_of_top_two_valence_bands_by_strain_and_the_cells_low_symmetry_eV": 0.035, "structure_before_relaxing": {"cell_A": [[6.364, 0.0, 0.0], [-3.182, 5.511, 0.0], [0.0, 0.0, 10.217]], "symbols": ["Al", "N", "Ga", "N", "Ga", "N", "Ga", "N", "Ga", "N", "Al", "N", "Ga", "N", "Ga", "N", "Ga", "N", "Ga", "N", "Al", "N", "Ga", "N", "Ga", "N", "Ga", "N", "Al", "N", "Ga", "N"], "positions_A": [[0.0, 1.837, 1.277], [0.0, 1.837, 3.193], [1.591, 0.919, 3.831], [1.591, 0.919, 0.639], [0.0, 1.837, 6.386], [0.0, 1.837, 8.302], [1.591, 0.919, 8.94], [1.591, 0.919, 5.747], [-1.591, 4.593, 1.277], [-1.591, 4.593, 3.193], [0.0, 3.674, 3.831], [0.0, 3.674, 0.639], [-1.591, 4.593, 6.386], [-1.591, 4.593, 8.302], [0.0, 3.674, 8.94], [0.0, 3.674, 5.747], [3.182, 1.837, 1.277], [3.182, 1.837, 3.193], [4.773, 0.919, 3.831], [4.773, 0.919, 0.639], [3.182, 1.837, 6.386], [3.182, 1.837, 8.302], [4.773, 0.919, 8.94], [4.773, 0.919, 5.747], [1.591, 4.593, 1.277], [1.591, 4.593, 3.193], [3.182, 3.674, 3.831], [3.182, 3.674, 0.639], [1.591, 4.593, 6.386], [1.591, 4.593, 8.302], [3.182, 3.674, 8.94], [3.182, 3.674, 5.747]]}, "structure_after_relaxing": {"cell_A": [[6.364, 0.0, 0.0], [-3.182, 5.511, 0.0], [0.0, 0.0, 10.238]], "symbols": ["Al", "N", "Ga", "N", "Ga", "N", "Ga", "N", "Ga", "N", "Al", "N", "Ga", "N", "Ga", "N", "Ga", "N", "Ga", "N", "Al", "N", "Ga", "N", "Ga", "N", "Ga", "N", "Al", "N", "Ga", "N"], "positions_A": [[-0.002, 1.839, 1.278], [-0.004, 1.877, 3.183], [1.586, 0.923, 3.83], [1.555, 0.938, 0.673], [0.0, 1.843, 6.38], [-0.0, 1.839, 8.323], [1.593, 0.923, 8.95], [1.625, 0.94, 5.781], [-1.59, 4.59, 1.278], [-1.56, 4.571, 3.239], [0.001, 3.669, 3.828], [0.002, 3.634, 0.667], [-1.582, 4.59, 6.378], [-1.586, 4.593, 8.329], [0.007, 3.675, 8.951], [0.037, 3.692, 5.725], [3.183, 1.837, 1.269], [3.184, 1.839, 3.212], [4.776, 0.92, 3.839], [4.809, 0.936, 0.664], [3.184, 1.836, 6.385], [3.182, 1.833, 8.281], [4.771, 0.915, 8.94], [4.74, 0.9, 5.8], [1.589, 4.593, 1.28], [1.558, 4.574, 3.233], [3.179, 3.674, 3.85], [3.179, 3.676, 0.641], [1.586, 4.591, 6.372], [1.585, 4.593, 8.271], [3.175, 3.673, 8.927], [3.148, 3.654, 5.81]]}}, "second_layer": {"material": "Al0.6875Ga0.3125N", "cell": "one special quasirandom structure of 32 atoms", "unstrained_a_by_Vegards_law_A": 3.127, "mean_strain_in_plane_percent": 1.76, "strain_along_growth_axis_percent": -0.78, "mean_tensile_stress_in_plane_GPa": 8.1, "mean_bond_lengths_A": {"Al–N": 1.91, "Ga–N": 1.959}, "band_gap_eV": {"HSE06": 4.448, "HSE06 with spin–orbit coupling": 4.447}, "HSE06_valleys_above_conduction_edge_eV": {"Γ": [0.0], "U": [1.41, 1.42, 1.42], "K": [1.91], "M": [2.0, 2.0, 2.01]}, "r2SCAN_splitting_of_top_two_valence_bands_by_strain_and_the_cells_low_symmetry_eV": 0.173, "structure_before_relaxing": {"cell_A": [[6.364, 0.0, 0.0], [-3.182, 5.511, 0.0], [0.0, 0.0, 9.967]], "symbols": ["Al", "N", "Al", "N", "Al", "N", "Ga", "N", "Al", "N", "Al", "N", "Al", "N", "Ga", "N", "Al", "N", "Ga", "N", "Al", "N", "Ga", "N", "Ga", "N", "Al", "N", "Al", "N", "Al", "N"], "positions_A": [[0.0, 1.837, 1.246], [0.0, 1.837, 3.115], [1.591, 0.919, 3.738], [1.591, 0.919, 0.623], [0.0, 1.837, 6.229], [0.0, 1.837, 8.098], [1.591, 0.919, 8.721], [1.591, 0.919, 5.607], [-1.591, 4.593, 1.246], [-1.591, 4.593, 3.115], [0.0, 3.674, 3.738], [0.0, 3.674, 0.623], [-1.591, 4.593, 6.229], [-1.591, 4.593, 8.098], [0.0, 3.674, 8.721], [0.0, 3.674, 5.607], [3.182, 1.837, 1.246], [3.182, 1.837, 3.115], [4.773, 0.919, 3.738], [4.773, 0.919, 0.623], [3.182, 1.837, 6.229], [3.182, 1.837, 8.098], [4.773, 0.919, 8.721], [4.773, 0.919, 5.607], [1.591, 4.593, 1.246], [1.591, 4.593, 3.115], [3.182, 3.674, 3.738], [3.182, 3.674, 0.623], [1.591, 4.593, 6.229], [1.591, 4.593, 8.098], [3.182, 3.674, 8.721], [3.182, 3.674, 5.607]]}, "structure_after_relaxing": {"cell_A": [[6.364, 0.0, 0.0], [-3.182, 5.511, 0.0], [0.0, 0.0, 9.993]], "symbols": ["Al", "N", "Al", "N", "Al", "N", "Ga", "N", "Al", "N", "Al", "N", "Al", "N", "Ga", "N", "Al", "N", "Ga", "N", "Al", "N", "Ga", "N", "Ga", "N", "Al", "N", "Al", "N", "Al", "N"], "positions_A": [[0.004, 1.838, 1.248], [0.035, 1.859, 3.147], [1.593, 0.918, 3.724], [1.591, 0.915, 0.702], [0.007, 1.839, 6.196], [0.006, 1.837, 8.085], [1.591, 0.915, 8.723], [1.594, 0.917, 5.628], [-1.595, 4.59, 1.248], [-1.594, 4.591, 3.158], [-0.006, 3.674, 3.734], [-0.038, 3.655, 0.682], [-1.594, 4.593, 6.197], [-1.627, 4.575, 8.096], [-0.005, 3.675, 8.713], [-0.002, 3.676, 5.637], [3.179, 1.844, 1.236], [3.146, 1.863, 3.136], [4.77, 0.925, 3.737], [4.774, 0.959, 0.686], [3.175, 1.842, 6.21], [3.176, 1.878, 8.107], [4.773, 0.921, 8.711], [4.77, 0.919, 5.693], [1.598, 4.586, 1.238], [1.593, 4.552, 3.193], [3.187, 3.672, 3.738], [3.223, 3.655, 0.626], [1.593, 4.585, 6.208], [1.626, 4.57, 8.112], [3.186, 3.674, 8.714], [3.184, 3.672, 5.634]]}}, "superlattice_before_relaxing": {"cell_A": [[6.364, 0.0, 0.0], [-3.182, 5.511, 0.0], [0.0, 0.0, 30.346]], "symbols": ["Al", "N", "Ga", "N", "Ga", "N", "Ga", "N", "Ga", "N", "Al", "N", "Ga", "N", "Ga", "N", "Ga", "N", "Ga", "N", "Al", "N", "Ga", "N", "Ga", "N", "Ga", "N", "Al", "N", "Ga", "N", "Al", "N", "Ga", "N", "Ga", "N", "Al", "N", "Ga", "N", "Ga", "N", "Ga", "N", "Ga", "N", "Al", "N", "Al", "N", "Al", "N", "Ga", "N", "Al", "N", "Al", "N", "Al", "N", "Ga", "N", "Al", "N", "Ga", "N", "Al", "N", "Ga", "N", "Ga", "N", "Al", "N", "Al", "N", "Al", "N", "Al", "N", "Al", "N", "Al", "N", "Al", "N", "Al", "N", "Ga", "N", "Ga", "N", "Al", "N"], "positions_A": [[-0.002, 1.839, 1.278], [-0.004, 1.877, 3.183], [1.586, 0.923, 3.83], [1.555, 0.938, 0.673], [0.0, 1.843, 6.38], [-0.0, 1.839, 8.323], [1.593, 0.923, 8.95], [1.625, 0.94, 5.781], [-1.59, 4.59, 1.278], [-1.56, 4.571, 3.239], [0.001, 3.669, 3.828], [0.002, 3.634, 0.667], [-1.582, 4.59, 6.378], [-1.586, 4.593, 8.329], [0.007, 3.675, 8.951], [0.037, 3.692, 5.725], [3.183, 1.837, 1.269], [3.184, 1.839, 3.212], [4.776, 0.92, 3.839], [4.809, 0.936, 0.664], [3.184, 1.836, 6.385], [3.182, 1.833, 8.281], [4.771, 0.915, 8.94], [4.74, 0.9, 5.8], [1.589, 4.593, 1.28], [1.558, 4.574, 3.233], [3.179, 3.674, 3.85], [3.179, 3.676, 0.641], [1.586, 4.591, 6.372], [1.585, 4.593, 8.271], [3.175, 3.673, 8.927], [3.148, 3.654, 5.81], [-0.002, 1.839, 11.515], [-0.004, 1.877, 13.421], [1.586, 0.923, 14.068], [1.555, 0.938, 10.91], [-1.59, 4.59, 11.516], [-1.56, 4.571, 13.477], [0.001, 3.669, 14.066], [0.002, 3.634, 10.905], [3.183, 1.837, 11.507], [3.184, 1.839, 13.45], [4.776, 0.92, 14.077], [4.809, 0.936, 10.902], [1.589, 4.593, 11.518], [1.558, 4.574, 13.471], [3.179, 3.674, 14.088], [3.179, 3.676, 10.879], [0.004, 1.838, 16.605], [0.035, 1.859, 18.504], [1.593, 0.918, 19.081], [1.591, 0.915, 16.059], [0.007, 1.839, 21.553], [0.006, 1.837, 23.441], [1.591, 0.915, 24.08], [1.594, 0.917, 20.985], [-1.595, 4.59, 16.605], [-1.594, 4.591, 18.515], [-0.006, 3.674, 19.091], [-0.038, 3.655, 16.039], [-1.594, 4.593, 21.554], [-1.627, 4.575, 23.453], [-0.005, 3.675, 24.07], [-0.002, 3.676, 20.993], [3.179, 1.844, 16.593], [3.146, 1.863, 18.493], [4.77, 0.925, 19.094], [4.774, 0.959, 16.043], [3.175, 1.842, 21.567], [3.176, 1.878, 23.464], [4.773, 0.921, 24.068], [4.77, 0.919, 21.05], [1.598, 4.586, 16.595], [1.593, 4.552, 18.55], [3.187, 3.672, 19.095], [3.223, 3.655, 15.983], [1.593, 4.585, 21.564], [1.626, 4.57, 23.468], [3.186, 3.674, 24.07], [3.184, 3.672, 20.991], [0.004, 1.838, 26.598], [0.035, 1.859, 28.497], [1.593, 0.918, 29.074], [1.591, 0.915, 26.052], [-1.595, 4.59, 26.598], [-1.594, 4.591, 28.508], [-0.006, 3.674, 29.084], [-0.038, 3.655, 26.032], [3.179, 1.844, 26.586], [3.146, 1.863, 28.486], [4.77, 0.925, 29.087], [4.774, 0.959, 26.036], [1.598, 4.586, 26.588], [1.593, 4.552, 28.543], [3.187, 3.672, 29.088], [3.223, 3.655, 25.976]]}, "superlattice_after_relaxing": {"cell_A": [[6.364, 0.0, 0.0], [-3.182, 5.511, 0.0], [0.0, 0.0, 30.346]], "symbols": ["Al", "N", "Ga", "N", "Ga", "N", "Ga", "N", "Ga", "N", "Al", "N", "Ga", "N", "Ga", "N", "Ga", "N", "Ga", "N", "Al", "N", "Ga", "N", "Ga", "N", "Ga", "N", "Al", "N", "Ga", "N", "Al", "N", "Ga", "N", "Ga", "N", "Al", "N", "Ga", "N", "Ga", "N", "Ga", "N", "Ga", "N", "Al", "N", "Al", "N", "Al", "N", "Ga", "N", "Al", "N", "Al", "N", "Al", "N", "Ga", "N", "Al", "N", "Ga", "N", "Al", "N", "Ga", "N", "Ga", "N", "Al", "N", "Al", "N", "Al", "N", "Al", "N", "Al", "N", "Al", "N", "Al", "N", "Al", "N", "Ga", "N", "Ga", "N", "Al", "N"], "positions_A": [[0.006, 1.843, 1.277], [0.002, 1.88, 3.187], [1.587, 0.923, 3.83], [1.552, 0.936, 0.643], [0.0, 1.844, 6.374], [0.001, 1.841, 8.324], [1.595, 0.924, 8.944], [1.626, 0.941, 5.786], [-1.588, 4.592, 1.274], [-1.557, 4.573, 3.241], [0.004, 3.671, 3.827], [-0.004, 3.631, 0.641], [-1.582, 4.591, 6.375], [-1.584, 4.594, 8.332], [0.009, 3.676, 8.948], [0.038, 3.694, 5.728], [3.175, 1.839, 1.268], [3.181, 1.841, 3.216], [4.778, 0.921, 3.829], [4.81, 0.939, 0.705], [3.186, 1.838, 6.381], [3.185, 1.835, 8.283], [4.773, 0.916, 8.938], [4.741, 0.901, 5.799], [1.587, 4.584, 1.274], [1.558, 4.572, 3.234], [3.179, 3.676, 3.848], [3.185, 3.676, 0.631], [1.587, 4.593, 6.369], [1.587, 4.595, 8.273], [3.176, 3.674, 8.926], [3.149, 3.655, 5.813], [0.001, 1.84, 11.511], [0.001, 1.879, 13.419], [1.583, 0.921, 14.076], [1.556, 0.94, 10.91], [-1.587, 4.594, 11.511], [-1.555, 4.576, 13.473], [-0.005, 3.666, 14.068], [0.004, 3.636, 10.908], [3.182, 1.836, 11.508], [3.181, 1.836, 13.458], [4.781, 0.926, 14.075], [4.809, 0.936, 10.909], [1.588, 4.593, 11.524], [1.556, 4.574, 13.49], [3.187, 3.675, 14.08], [3.179, 3.677, 10.887], [0.002, 1.843, 16.599], [0.035, 1.862, 18.494], [1.591, 0.916, 19.08], [1.587, 0.917, 16.047], [0.006, 1.838, 21.559], [0.005, 1.836, 23.442], [1.591, 0.915, 24.086], [1.591, 0.916, 20.98], [-1.587, 4.589, 16.598], [-1.588, 4.591, 18.505], [-0.007, 3.673, 19.098], [-0.042, 3.648, 15.971], [-1.596, 4.592, 21.556], [-1.629, 4.575, 23.45], [-0.006, 3.674, 24.074], [-0.004, 3.674, 20.993], [3.176, 1.837, 16.602], [3.145, 1.856, 18.493], [4.771, 0.923, 19.096], [4.774, 0.96, 16.037], [3.173, 1.842, 21.566], [3.175, 1.878, 23.46], [4.771, 0.921, 24.073], [4.77, 0.918, 21.048], [1.581, 4.585, 16.592], [1.586, 4.55, 18.543], [3.187, 3.671, 19.086], [3.218, 3.653, 16.034], [1.593, 4.583, 21.567], [1.626, 4.569, 23.467], [3.186, 3.673, 24.075], [3.183, 3.672, 20.981], [0.004, 1.837, 26.601], [0.037, 1.858, 28.49], [1.587, 0.919, 29.084], [1.592, 0.915, 26.053], [-1.595, 4.59, 26.604], [-1.592, 4.592, 28.51], [-0.007, 3.668, 29.091], [-0.038, 3.654, 26.031], [3.179, 1.842, 26.598], [3.146, 1.859, 28.496], [4.777, 0.926, 29.099], [4.773, 0.959, 26.037], [1.596, 4.586, 26.597], [1.591, 4.552, 28.548], [3.189, 3.673, 29.09], [3.222, 3.653, 25.979]]}, "run_times": ["r²SCAN+rVV10 relaxation of a strained layer in VASP, 2 runs (32 atoms): 817 to 1,285 s each on 16 vCPUs (AMD EPYC).", "r²SCAN and HSE06 levels of a strained layer in VASP, 2 runs (32 atoms): 1,006 to 2,444 s each on 16 vCPUs (AMD EPYC, Intel Xeon).", "r²SCAN levels of a strained layer, without and with spin–orbit coupling, in VASP, 2 runs (32 atoms): 559 to 875 s each on 16 vCPUs (Intel Xeon).", "r²SCAN relaxation of the superlattice in VASP, 2 runs (96 atoms): 837 to 1,277 s each on 60 vCPUs (AMD EPYC, Intel Xeon)."]}